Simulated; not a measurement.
{"formula": "KCr(C2O4)2·2H2O", "space_group": "C2/m", "property": "phonon spectrum", "method": {"name": "harmonic phonons by finite displacements in r²SCAN+U", "program": "The DFT code for the forces and phonopy 4.13 for the interpolation, with our own scripts for the force constants and sums", "known_error": "In our tests of r²SCAN on magnetic insulators, mostly with a U, the highest optical frequency at Γ, without any longitudinal shift, was typically 1% from the measured one and at worst 35% (17 crystals), and the entropy, which lacks the spins' part, up to 22% too low (4)."}, "notes": ["The force constants are from frozen waves at 6 distinct wavevectors, on a superlattice that is at least 9 Å across.", "The LO–TO splitting is from Born charges and ε∞ found by perturbation theory with PBEsol+U, on the crystal as relaxed in PBEsol+U, with a U of 2.8 eV on Cr, so the longitudinal modes and the highest frequency are less sure than the rest.", "The optical frequencies at Γ are without the shift of the longitudinal modes.", "The sums over the modes are given whether or not the crystal survives to each temperature, and leave out anharmonicity, thermal expansion and the spins' part.", "An instability between the calculated wavevectors could be missed, as could a weak one to a uniform strain.", "The Debye temperature is that of a Debye spectrum with the same mean frequency, and can lie far from the usual one, which rests on the sound waves.", "The dispersion's lines are in the reciprocal axes of the conventional cell, and run from Γ up to the wave that doubles the primitive cell. A point with * is interpolated, which is least sure for the lowest branches, and can make a real mode imaginary. At ζ = 0 the longitudinal modes have their shift for that direction. On a superlattice under 10 Å across, a low mode with * can be off by half or more, as one was in our test of HfVGe.", "Wavevectors q are in the reciprocal axes of the conventional cell.", "The remaining notes are on the crystal's structure and ground state.", "In our tests on oxides, the gap in r²SCAN with a U missed measured ones by 0.5 eV on average, and was about as often too wide as too narrow.", "r²SCAN+U can choose the wrong magnetic order, or give one to a crystal that really has none."], "caution": "Some of these results are doubtful; see the notes after them.", "structure": {"cell": {"a": 6.593, "b": 7.164, "c": 9.932, "beta": 91.36}, "sites": [["K", "2a", 0, 0, 0], ["Cr", "2d", 0, 0.5, 0.5], ["H", "8j", 0.1503, 0.1129, 0.4013], ["C", "8j", 0.1298, 0.3915, 0.2466], ["O", "4i", 0.2085, 0, 0.4449], ["O", "8j", 0.0624, 0.3194, 0.3574], ["O", "8j", 0.1907, 0.3032, 0.1512]], "relaxed_in": "r²SCAN+U (U = 1 eV on Cr)", "starting_structure": "a measured one from the Crystallography Open Database"}, "values": {"has_imaginary_modes": null, "highest_frequency_cm-1": 3293, "optical_frequencies_at_gamma_cm-1": [62, 64, 75, 82, 108, 120, 123, 125, 132, 143, 144, 208, 235, 242, 254, 291, 301, 323, 343, 350, 352, 407, 431, 461, 468, 477, 513, 566, 578, 590, 601, 708, 726, 770, 818, 822, 824, 843, 843, 919, 924, 928, 955, 1222, 1226, 1342, 1379, 1633, 1651, 1709, 1712, 1727, 1790, 3176, 3176, 3187, 3188], "highest_longitudinal_frequency_at_gamma_cm-1": 3293, "frequencies_at_zone_boundary_cm-1": {"q = (0, 0, 1/2)": [27, 35, 39, 43, 60, 95, 99, 103, 112, 121, 125, 130, 146, 154, 209, 235, 244, 253, 291, 301, 323, 341, 352, 353, 409, 441, 461, 471, 477, 516, 570, 578, 589, 602, 708, 726, 774, 818, 821, 824, 843, 843, 924, 927, 928, 955, 1222, 1226, 1378, 1379, 1634, 1651, 1709, 1712, 1790, 1790, 3176, 3176, 3188, 3195], "q = (1/2, 1/2, 1/2)": [43, 62, 72, 73, 89, 93, 103, 113, 116, 119, 125, 131, 147, 184, 208, 224, 241, 254, 275, 293, 308, 336, 353, 359, 408, 443, 464, 476, 478, 541, 547, 566, 594, 612, 719, 732, 758, 783, 837, 841, 856, 886, 898, 901, 936, 949, 1232, 1234, 1346, 1358, 1644, 1646, 1722, 1726, 1729, 1744, 3177, 3181, 3192, 3250], "q = (1/2, 1/2, 0)": [55, 64, 69, 76, 90, 91, 103, 110, 111, 124, 124, 131, 147, 186, 207, 225, 241, 254, 275, 293, 307, 336, 353, 359, 409, 443, 464, 477, 478, 540, 547, 566, 594, 613, 719, 732, 758, 784, 836, 841, 858, 886, 898, 901, 937, 949, 1232, 1234, 1342, 1360, 1644, 1646, 1717, 1721, 1739, 1742, 3178, 3181, 3192, 3253], "q = (1, 0, 1/2)": [57, 70, 77, 82, 90, 93, 93, 104, 114, 115, 120, 129, 144, 194, 216, 224, 230, 271, 272, 273, 297, 343, 356, 356, 408, 428, 468, 479, 498, 516, 575, 575, 591, 602, 694, 760, 766, 817, 825, 834, 841, 841, 909, 913, 932, 946, 1231, 1231, 1340, 1352, 1643, 1654, 1716, 1724, 1727, 1735, 3180, 3181, 3184, 3259], "q = (1, 0, 0)": [60, 74, 78, 87, 89, 91, 97, 99, 103, 118, 126, 132, 146, 195, 216, 224, 224, 270, 270, 272, 297, 341, 350, 361, 409, 430, 469, 478, 498, 516, 575, 575, 589, 603, 694, 761, 766, 816, 825, 834, 841, 841, 909, 913, 932, 946, 1231, 1232, 1340, 1352, 1643, 1654, 1715, 1726, 1729, 1733, 3180, 3180, 3184, 3259]}, "dispersion_cm-1": {"(ζ, 0, 0)": {"ζ = 0": [0, 0, 0, 62, 64, 75, 82, 118, 120, 123, 132, 134, 143, 144, 209, 235, 242, 254, 297, 301, 323, 343, 352, 353, 407, 431, 461, 477, 483, 532, 566, 578, 590, 601, 708, 726, 784, 818, 822, 824, 843, 843, 924, 925, 928, 955, 1222, 1226, 1348, 1379, 1635, 1651, 1709, 1712, 1734, 1790, 3176, 3176, 3188, 3220], "ζ = 1/2*": [45, 53, 70, 75, 80, 91, 101, 107, 113, 113, 124, 133, 135, 168, 211, 233, 234, 261, 283, 290, 298, 345, 350, 357, 408, 420, 466, 479, 486, 531, 560, 590, 591, 599, 698, 746, 773, 818, 825, 827, 842, 843, 915, 930, 933, 939, 1226, 1232, 1344, 1366, 1639, 1653, 1711, 1723, 1730, 1758, 3174, 3181, 3183, 3238], "ζ = 1": [60, 74, 78, 87, 89, 91, 97, 99, 103, 118, 126, 132, 146, 195, 216, 224, 224, 270, 270, 272, 297, 341, 350, 361, 409, 430, 469, 478, 498, 516, 575, 575, 589, 603, 694, 761, 766, 816, 825, 834, 841, 841, 909, 913, 932, 946, 1231, 1232, 1340, 1352, 1643, 1654, 1715, 1726, 1729, 1733, 3180, 3180, 3184, 3259]}, "(0, ζ, 0)": {"ζ = 0": [0, 0, 0, 62, 64, 75, 84, 108, 123, 125, 130, 137, 143, 144, 208, 236, 242, 254, 291, 301, 343, 350, 351, 352, 413, 431, 461, 468, 477, 513, 566, 578, 590, 603, 708, 727, 770, 818, 822, 842, 843, 855, 919, 924, 928, 955, 1226, 1236, 1342, 1379, 1633, 1651, 1712, 1714, 1727, 1790, 3176, 3187, 3188, 3293], "ζ = 1/2*": [43, 51, 68, 77, 82, 97, 104, 106, 115, 123, 129, 134, 148, 179, 206, 225, 236, 255, 279, 296, 319, 333, 351, 363, 410, 444, 474, 475, 482, 524, 546, 570, 595, 612, 719, 731, 757, 789, 837, 842, 857, 888, 895, 905, 926, 957, 1230, 1237, 1339, 1362, 1643, 1646, 1719, 1721, 1722, 1754, 3171, 3188, 3194, 3281], "ζ = 1": [60, 74, 78, 87, 89, 91, 97, 99, 103, 118, 126, 132, 146, 195, 216, 224, 224, 270, 270, 272, 297, 341, 350, 361, 409, 430, 469, 478, 498, 516, 575, 575, 589, 603, 694, 761, 766, 816, 825, 834, 841, 841, 909, 913, 932, 946, 1231, 1232, 1340, 1352, 1643, 1654, 1715, 1726, 1729, 1733, 3180, 3180, 3184, 3259]}, "(0, 0, ζ)": {"ζ = 0": [0, 0, 0, 62, 65, 75, 82, 109, 120, 123, 132, 143, 144, 149, 210, 235, 242, 254, 291, 301, 323, 343, 352, 352, 407, 440, 461, 472, 477, 516, 569, 578, 590, 601, 708, 726, 774, 818, 822, 824, 843, 843, 924, 925, 928, 955, 1222, 1226, 1374, 1379, 1634, 1651, 1709, 1712, 1784, 1790, 3176, 3176, 3188, 3196], "ζ = 1/4*": [16, 19, 40, 52, 54, 86, 91, 107, 116, 124, 131, 133, 145, 153, 209, 235, 243, 253, 291, 301, 323, 342, 352, 353, 408, 441, 461, 471, 477, 516, 570, 578, 589, 601, 708, 726, 774, 818, 822, 824, 843, 843, 924, 926, 928, 955, 1222, 1226, 1376, 1379, 1634, 1651, 1709, 1712, 1787, 1791, 3176, 3176, 3188, 3196], "ζ = 1/2": [27, 35, 39, 43, 60, 95, 99, 103, 112, 121, 125, 130, 146, 154, 209, 235, 244, 253, 291, 301, 323, 341, 352, 353, 409, 441, 461, 471, 477, 516, 570, 578, 589, 602, 708, 726, 774, 818, 821, 824, 843, 843, 924, 927, 928, 955, 1222, 1226, 1378, 1379, 1634, 1651, 1709, 1712, 1790, 1790, 3176, 3176, 3188, 3195]}}, "density_of_states": {"bin_width_cm-1": 200, "percent_of_modes": [23, 17, 15, 7, 14, 0, 7, 0, 10, 0, 0, 0, 0, 0, 0, 5, 2]}, "mean_frequency_cm-1": 795, "mean_frequency_by_element_cm-1": {"K": 100, "Cr": 327, "H": 1672, "C": 950, "O": 498}, "debye_temperature_of_the_mean_frequency_K": 1525, "widest_gap_cm-1": 1377, "branch_groups": [{"branches": 17, "range_cm-1": [0, 244], "kinetic_energy_percent": {"O": 65, "K": 18}}, {"branches": 7, "range_cm-1": [252, 363], "kinetic_energy_percent": {"O": 85}}, {"branches": 1, "range_cm-1": [407, 413], "kinetic_energy_percent": {"Cr": 48, "O": 37, "C": 14}}, {"branches": 1, "range_cm-1": [420, 448], "kinetic_energy_percent": {"Cr": 57, "O": 35}}, {"branches": 3, "range_cm-1": [461, 498], "kinetic_energy_percent": {"O": 50, "C": 45}}, {"branches": 5, "range_cm-1": [513, 613], "kinetic_energy_percent": {"O": 79, "C": 10}}, {"branches": 1, "range_cm-1": [694, 719], "kinetic_energy_percent": {"H": 81, "O": 14}}, {"branches": 11, "range_cm-1": [726, 958], "kinetic_energy_percent": {"H": 44, "O": 31, "C": 24}}, {"branches": 2, "range_cm-1": [1222, 1237], "kinetic_energy_percent": {"C": 53, "O": 46}}, {"branches": 2, "range_cm-1": [1339, 1380], "kinetic_energy_percent": {"C": 68, "O": 31}}, {"branches": 2, "range_cm-1": [1633, 1654], "kinetic_energy_percent": {"H": 89}}, {"branches": 4, "range_cm-1": [1708, 1793], "kinetic_energy_percent": {"C": 65, "O": 33}}, {"branches": 4, "range_cm-1": [3170, 3293], "kinetic_energy_percent": {"H": 94}}], "zero_point_energy_meV_per_atom": 147.8, "vibrational_free_energy_meV_per_atom": {"50 K": 148, "100 K": 146, "200 K": 138, "298 K": 124, "600 K": 57, "1000 K": -77}, "vibrational_entropy_J_per_K_mol_atoms": {"50 K": 1.8, "100 K": 5.0, "200 K": 10.7, "298 K": 15.5, "600 K": 26.8, "1000 K": 37.0}, "isochoric_heat_capacity_J_per_K_mol_atoms": {"50 K": 3.2, "100 K": 6.2, "200 K": 10.5, "298 K": 13.5, "600 K": 18.6, "1000 K": 21.5}, "isochoric_specific_heat_at_298_K_J_per_g_K": 0.888, "mean_on_site_force_constant_N_per_m": {"K": 25, "Cr": 447, "H": 235, "C": 862, "O": 461}, "rms_displacement_along_one_axis_at_298_K_Å": null, "rms_displacement_along_one_axis_at_0_K_Å": null, "rms_displacement_by_axis_at_298_K_Å": null}, "ground_state": {"method": "r²SCAN+U", "program": "dft", "energy_above_hull_meV_per_atom": 54, "magnetic_order": "ferromagnetic", "kind_of_order_is_decided_in_this_method": false}, "notes_on_the_results": {"notes": ["The zone's boundary is listed only where a wave doubles the cell. The softest mode there has 57% of its kinetic energy on O, 26% on Cr and 14% on C, and moves the atoms mostly along a.", "A mode at Γ or on the zone's boundary is too soft, beside the calculation's noise, to be sure of its frequency or that it's real, so the displacements are unsettled and may be far off, and the sums at 50 to 200 K are less sure than the rest.", "The forces are those of its calculated ferromagnetic order at 0 K.", "The remaining notes are on the crystal's structure and ground state.", "The magnetic order is undecided, since the lowest states are too close to rank with confidence.", "The gap depends on the order: in r²SCAN+U and on the same k-points, another state, with opposed spins and no net moment, has a gap that is 0.08 eV wider."]}, "run_times": {"this_property": ["r²SCAN+U single point, 150 runs (spin-polarised): from 10 s (20 atoms, 64 k-points) to 37 s (40 atoms, 32 k-points) on 16 vCPUs (AMD EPYC), summing to 55 min.", "PBEsol+U single point (20 atoms, 48 k-points, spin-polarised): 13 s on 4 vCPUs (AMD EPYC).", "PBEsol+U single point (20 atoms, 192 k-points, spin-polarised): 13 s on 16 vCPUs (AMD EPYC).", "PBEsol+U relaxation (20 atoms, 48 k-points, spin-polarised, 7 steps): 12 s on 16 vCPUs (AMD EPYC).", "PBEsol+U single point with band energies, 3 runs (20 atoms, 192 k-points, spin-polarised): from 14 s (bands at 80 k-points) to 17 s (bands at 56 k-points) on 16 vCPUs (AMD EPYC), summing to 45 s.", "PBEsol+U DFPT permittivity and Born charges with their ground state (20 atoms, 48 k-points, further k-points of its own for the field's response, spin-polarised): 29 s on 16 vCPUs (AMD EPYC).", "phonopy, phonon spectrum and thermal properties from given force constants (20 atoms): 6 s on 4 vCPUs (AMD EPYC).", "phonopy, phonon density of states from given force constants (20 atoms): 3 s on 4 vCPUs (AMD EPYC).", "phonopy, phonon dispersion from given force constants (20 atoms): 2 s on 4 vCPUs (AMD EPYC).", "Together these used 15 vCPU-hours."]}}